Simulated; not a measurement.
{"formula": "Sr6MgRu2O12", "space_group": "C2/m", "property": "Mössbauer parameters", "of": {"nucleus": "99Ru"}, "method": {"name": "r²SCAN", "program": "dft", "known_error": "In our tests its isomer shifts missed 11 measured ones by 0.06 mm/s on average, of a range of 1.9."}, "notes": ["The parameters are for atoms at rest. Velocities are for the γ ray of 89.4 keV. The coupling is eQVzz, for the excited level's tabulated quadrupole moment Q of +231 mb (Stone, IAEA, INDC(NDS)-0833, 2021).", "The hyperfine field rests on the calculated magnetic order, leaves out its orbital and dipolar parts, which can be as large, and isn't given as a value. In our tests on two oxides, with parallel spins, it was 0.9 and 2.9 times the measured one.", "The isomer shift is against Ru metal, from the density at the nucleus by a straight line that is fitted to the measured shifts of 11 sites. Four of those are complex ions, which we calculated in salts of our own choice. We haven't compared this nucleus's calculated couplings with measured ones.", "The gradients are those of the magnetic state, whose order, uneven filling of the orbitals or slight distortion can give a site a gradient or an asymmetry that the structure's symmetry forbids.", "The gradient at Ru depends on how its open d shell is filled, which spin–orbit coupling, left out here, can change. In our tests on four salts of Fe with nearly degenerate d orbitals, the splittings were mostly 1.6 to 3 times too large.", "The remaining notes are on the crystal's structure and ground state.", "r²SCAN can choose the wrong magnetic order, or give one to a crystal that really has none."], "caution": "The crystal's structure or ground state is in some doubt; see the notes after the results.", "values": {"sites": {"Ru": {"isomer_shift_mm_per_s": 0.09, "quadrupole_coupling_mm_per_s": 0.12, "Vzz_1e21_V_per_m2": 1.49, "asymmetry": 0.44, "Vzz_axis": "towards a neighbouring O", "contact_hyperfine_field_T": null}}}, "structure": {"cell": {"a": 16.541, "b": 5.516, "c": 6.903, "beta": 113.54}, "sites": [["Sr", "4i", 0.1128, 0, 0.7081], ["Sr", "4i", 0.2084, 0, 0.2913], ["Sr", "4i", 0.4512, 0, 0.7107], ["Mg", "2a", 0, 0, 0], ["Ru", "4i", 0.334, 0, 0.001], ["O", "4e", 0.25, 0.25, 0], ["O", "4i", 0.057, 0, 0.3317], ["O", "4i", 0.281, 0, 0.6839], ["O", "4i", 0.3853, 0, 0.315], ["O", "8j", 0.086, 0.2585, -0.0002]], "relaxed_in": "r²SCAN", "starting_structure": "a guess, made by putting other elements into another crystal's structure, and relaxing or resizing it with learned potentials"}, "ground_state": {"method": "r²SCAN", "program": "dft", "energy_above_hull_meV_per_atom": 0, "magnetic_order": "antiferromagnetic"}, "notes_on_the_results": {"notes": ["At Ru the calculation gives a contact hyperfine field of size 45.3 T.", "By Löwdin's projections, Ru's d orbitals hold 6.00 electrons, and dxy + dx²−y² − (dxz + dyz)/2 − dz² is −0.06, with z along the axis of Vzz. These counts move charge from anions to cations, so they compare only between sites with like neighbours, and to about 0.03 electron. A positive imbalance makes Vzz more positive, but uneven p orbitals, which aren't counted, often outweigh it.", "The remaining notes are on the crystal's structure and ground state.", "Without a U, the gap in r²SCAN of a compound with moments on an open d shell can be several times too narrow.", "The ground state leaves out spin–orbit coupling, which is strong on Ru, and can change or remove the moments, and with them the order and any gap."]}, "run_times": {"this_property": ["r²SCAN single point with electric field gradients (21 atoms, 144 k-points, spin-polarised): 40 s on 16 vCPUs (AMD EPYC).", "r²SCAN single point (21 atoms, 144 k-points, spin-polarised): 63 s on 16 vCPUs (AMD EPYC).", "Together these used 27 vCPU-minutes."]}}